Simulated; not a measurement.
{"material": "amorphous SiO₂", "defect": "Tl in place of Si", "method": "These results are calculated by density functional theory, in the hybrid HSE06 unless a key names another functional. The film is modelled by 6 periodic cells, with no surface, which were chosen from 12 for a low energy, a wide gap and few dangling bonds. First the learned potential PET-MAD-S 1.6 quenched them from the melt at about 80 K/ps, with springs to keep hot anions from pairing. r²SCAN then aged each by keeping whichever of over 100 local disturbances lowered it, and r²SCAN+rVV10 relaxed it to zero stress. Plain r²SCAN then relaxed its atoms once more. Each site is a random Si atom of a cell. The film only relaxes about the defect, and isn't melted or annealed with it, so an impurity that was there during growth may be bonded otherwise. Our plane-wave PAW DFT code relaxed each charge at fixed volume and spin, first in r²SCAN (500 eV) from distorted starts and from the neighbouring charges' structures, and then in HSE06 (450 eV) from the best of those, at the k-point (¼, ¼, ¼), with Γ too for the band edges. Spin–orbit coupling and zero-point motion are left out. Charged cells have Kumagai and Oba's correction, and vertical levels that of Gake et al., both in our own code, with the film's dielectric constants from perturbation theory in r²SCAN, at Γ in one to three of its cells.", "known_error": "In our tests, mostly on vacancies, H and main-group guests in oxides and nitrides, a site's thermodynamic level in HSE06 moved by 0.05 eV in VASP at the same structures (root mean square), by 0.2 in a cell four times as large, and by 0.2 with 60% more starts, which moved a mean of six sites by 0.1. Most hardly moved, and a few by 1 eV or more. Those starts moved HSE06's vertical levels by 0.4 eV, and formation energies in both HSE06 and r²SCAN by 0.2, apart from two sites in Si₃N₄. Where we compared them, HSE06's gaps of such cells lay from about 1.5 eV under measured ones (SiO₂ and AlN) to about 1 over (Nb₂O₅), so whether a level near an edge is in a real film's gap isn't settled.", "check_against_measurements": "In HSE06, eleven vertical levels in amorphous oxides were 0.9 eV from measured absorption, photoemission and detrapping energies (root mean square), which misses our bar of 0.6, though an absorption also has the attraction that these leave out. The error in a change was 1.2 eV, against 2.1 for predicting none. HSE06's thermodynamic levels in two silicate glasses failed against redox potentials in melts: under 80% of pairs were in order, and changes were worse than predicting none. A melt compensates each charge and these cells don't, and the errors follow the defect's charge, by about 1 eV for each unit.", "warnings": ["Some of these results are doubtful; see the notes after them."], "definitions": "A level is the Fermi level at which two relaxed charges are equal in energy, whatever barrier lies between them. A vertical level keeps the atoms of its first charge, and has no attraction between electron and hole. Each method's edges are its own highest filled and lowest empty levels of the same cell with nothing added. They can be tail states, and they and the film's own traps can lie on the miscoordinated atoms that a fast quench leaves. U is the level at which a charge gains an electron less that at which it loses one. It is given only at sites where every carrier is on or beside the defect, and the spin on the Tl changes in both steps with no bond between anions made or broken, so its mean needn't be the difference of the mean levels. A carrier counts as spread if under about half of it lies in a sphere of 15 atoms' volume. So small a cell can't hold a shallow, hydrogen-like state. A state with no unpaired electron is spin-restricted. Each method has its own state of each charge, which is the lowest that it found, except that one with a spread carrier has to be 0.7 eV lower to count, and one with a carrier trapped elsewhere 0.5 eV. Charges that weren't tried can be lower, as the film itself can trap further carriers. A bond is any contact within 0.45 Å of the covalent radii's sum that no third atom bridges at over 80°. Formation energies have the Fermi level at the method's own valence edge, and exchange atoms with hcp Tl and Si. They leave out what the glass itself gained, where undoing the defect shows a gain. If the Tl held all the change, its formal valence would be the charge plus 4. An atom's spin or share is that in its Voronoi cell.", "charges_tried": ["0", "−1", "−2"], "charges_left_out_as_too_large_for_the_cell": ["−3"], "site": "3 of 6", "place_angstrom": [1.28, 7.89, 5.18], "bonds_of_the_Si_that_was_there_in_r2scan": "O at 1.61, O at 1.61, O at 1.62, O at 1.62 Å", "the_host_cells_atoms_by_number_of_bonds_in_r2scan": {"O": {"2": 72}, "Si": {"4": 36}}, "structure_before_relaxing_made_from_the_r2scan_host": {"lattice_angstrom": [[11.573, 0.278, -0.173], [0.278, 11.647, -0.398], [-0.173, -0.398, 12.012]], "positions_angstrom": {"O1": [11.55, 1.8, 0.83], "O2": [6.22, 11.76, 7.34], "O3": [9.06, 4.94, 7.55], "O4": [9.46, 1.67, 4.5], "O5": [2.82, 9.29, 10.07], "O6": [7.83, 0.16, 9.58], "O7": [5.97, 9.45, 3.18], "O8": [5.04, 8.09, 9.3], "O9": [9.36, 8.62, 0.98], "O10": [10.92, 0.62, 6.37], "O11": [7.13, 5.08, 9.16], "O12": [0.29, 8.32, 0.13], "O13": [6.18, 2.17, 6.28], "O14": [11.46, 4.52, 8.47], "O15": [6.84, 6.25, 6.73], "O16": [9.42, 6.23, 2.07], "O17": [9.95, 2.42, 8.13], "O18": [7.97, 3.73, 5.26], "O19": [4.25, 6.67, 6.3], "O20": [4.4, 7.66, 2.12], "O21": [3.64, 11.32, 11.55], "O22": [7.16, 9.54, 8.37], "O23": [1.06, 10.72, 11.32], "O24": [9.03, 8.34, 3.58], "O25": [0.81, 1.28, 8.5], "O26": [10.84, 4.31, 1.14], "O27": [2.21, 3.88, 9.85], "O28": [11.27, 8.5, 5.04], "O29": [9.69, 3.98, 3.41], "O30": [7.28, 8.12, 10.61], "O31": [9.84, 0.25, 11.17], "O32": [7.1, 7.46, 2.0], "O33": [9.38, 9.54, 9.69], "O34": [6.67, 11.41, 4.75], "O35": [1.03, 6.26, 1.43], "O36": [5.77, 2.05, 1.22], "O37": [2.91, 9.65, 0.79], "O38": [0.55, 5.64, 10.83], "O39": [10.62, 11.47, 8.32], "O40": [3.7, 2.53, 2.79], "O41": [3.81, 9.52, 7.5], "O42": [4.88, 0.26, 3.14], "O43": [10.87, 10.9, 0.81], "O44": [11.3, 9.16, 2.58], "O45": [2.97, 0.24, 9.46], "O46": [2.83, 4.79, 7.46], "O47": [3.2, 2.32, 7.94], "O48": [2.83, 7.27, -0.07], "O49": [8.33, 0.5, 6.56], "O50": [5.54, 6.06, 10.92], "O51": [5.14, 8.74, -0.09], "O52": [2.07, 9.24, 5.57], "O53": [10.55, 3.68, 5.95], "O54": [6.18, 2.53, 3.71], "O55": [4.28, 10.4, 4.9], "O56": [2.76, 7.27, 8.41], "O57": [4.34, 1.89, 10.96], "O58": [8.51, 7.28, 8.47], "O59": [1.81, 7.33, 3.75], "O60": [1.57, 6.69, 6.22], "O61": [5.64, 11.17, 9.85], "O62": [9.91, 10.68, 4.3], "O63": [0.06, 3.0, 11.02], "O64": [4.72, 4.18, 9.17], "O65": [2.75, 4.99, 2.92], "O66": [5.87, 7.0, 4.3], "O67": [11.7, 5.56, 3.37], "O68": [1.82, 3.33, 1.11], "O69": [5.49, 4.56, 5.28], "O70": [2.43, 0.01, 6.89], "O71": [6.23, 3.59, 11.29], "O72": [4.28, 4.17, 0.85], "Si73": [10.28, 3.91, 7.55], "Si74": [9.55, 11.15, 9.48], "Si75": [2.54, 10.13, 11.44], "Si76": [1.23, 6.99, 0.02], "Si77": [10.85, 9.31, 1.02], "Si78": [2.36, 0.97, 8.18], "Si79": [3.82, 8.29, 0.74], "Si80": [5.73, 7.65, 10.69], "Si81": [9.57, 0.42, 5.51], "Si82": [10.37, 9.19, 3.91], "Si83": [8.11, 8.6, 9.3], "Si84": [7.85, 5.89, 7.96], "Si85": [3.59, 8.6, 8.82], "Si86": [5.63, 6.13, 5.65], "Si87": [6.75, 11.07, 8.69], "Si88": [8.7, 7.67, 2.13], "Si89": [5.91, 4.7, 10.13], "Si90": [0.65, 4.19, 10.08], "Si91": [2.87, 6.34, 7.09], "Si92": [5.47, 10.8, 3.89], "Si93": [10.89, 1.11, 7.92], "Si94": [5.82, 7.87, 2.92], "Si95": [3.24, 10.19, 6.12], "Si96": [6.72, 0.65, 6.44], "Si97": [4.03, 0.35, 10.66], "Si98": [0.32, 3.05, 0.6], "Si99": [9.45, 3.27, 4.8], "Si100": [10.43, 5.05, 2.49], "Si101": [5.29, 3.13, 0.09], "Si102": [1.47, 5.98, 2.95], "Si103": [3.26, 3.78, 8.63], "Si104": [3.12, 3.77, 1.92], "Si105": [5.14, 1.8, 2.71], "Si106": [6.44, 3.27, 5.12], "Si107": [11.2, 0.36, 0.21], "Tl108": [1.28, 7.89, 5.18]}}, "gap_in_hse06_ev": 7.48, "gap_in_r2scan_ev": 6.37, "levels": [{"charges": "0/−1", "above_valence_edge_in_hse06_ev": 2.06, "below_conduction_edge_in_hse06_ev": 5.42, "above_valence_edge_in_r2scan_ev": 1.29, "notes_on_hse06": ["Here the spin changes on the atoms beside the Tl, and hardly on the Tl itself."]}, {"charges": "−1/−2", "above_valence_edge_in_hse06_ev": 6.82, "below_conduction_edge_in_hse06_ev": 0.66, "above_valence_edge_in_r2scan_ev": 5.75}], "vertical_levels": [{"from_charge": "0", "to_charge": "−1", "above_valence_edge_in_hse06_ev": 4.19, "below_conduction_edge_in_hse06_ev": 3.29}, {"from_charge": "−1", "to_charge": "0", "above_valence_edge_in_hse06_ev": 0.77, "below_conduction_edge_in_hse06_ev": 6.71}, {"from_charge": "−1", "to_charge": "−2", "above_valence_edge_in_hse06_ev": 8.26, "below_conduction_edge_in_hse06_ev": -0.78, "notes_on_hse06": ["Here it lies within the conduction band."]}, {"from_charge": "−2", "to_charge": "−1", "above_valence_edge_in_hse06_ev": 5.24, "below_conduction_edge_in_hse06_ev": 2.24}], "states_in_hse06": [{"charge": "0", "unpaired_electrons": 1, "carriers": "on or beside the defect", "lowest_of_the_charges_tried_at_fermi_levels": "below 2.06 eV", "formation_energy_in_r2scan_ev": 9.94, "bonds_of_the_added_Tl": "O at 2.02, O at 2.04, O at 2.13, O at 2.29 Å", "atoms_with_most_spin": [{"atom": "O59", "spin": 0.65, "from_the_added_atom_angstrom": 2.3, "bonds": "Si at 1.64, Tl at 2.29 Å"}, {"atom": "O60", "spin": 0.33, "from_the_added_atom_angstrom": 2.1, "bonds": "Si at 1.63, Tl at 2.13 Å"}], "other_minima": [{"uncorrected_energy_over_this_in_hse06_ev": 0.23, "unpaired_electrons": 1}, {"uncorrected_energy_over_this_in_hse06_ev": 0.4, "unpaired_electrons": 1}], "unpaired_electrons_tried_in_either_method": [1], "starts": {"HSE06": 3, "r²SCAN": 11}, "largest_force_ev_per_angstrom": 0.027, "relaxed_positions_of_atoms_that_moved_over_0.15_angstrom": {"O2": [6.22, 11.97, 7.46], "O3": [9.12, 4.9, 7.69], "O4": [9.62, 1.75, 4.52], "O5": [2.71, 9.48, 9.78], "O8": [4.8, 8.12, 9.04], "O10": [10.73, 0.41, 6.46], "O12": [0.32, 8.16, 0.53], "O13": [5.96, 2.17, 6.16], "O14": [11.5, 4.46, 8.63], "O15": [6.98, 6.16, 6.53], "O18": [8.01, 3.61, 5.44], "O19": [4.42, 6.61, 6.27], "O20": [4.4, 7.78, 1.95], "O21": [3.46, 11.47, 11.34], "O22": [7.12, 9.63, 8.25], "O23": [0.93, 10.7, 11.25], "O24": [8.69, 8.34, 3.57], "O25": [0.85, 1.12, 8.33], "O26": [10.94, 4.26, 1.35], "O27": [2.23, 3.9, 10.07], "O28": [10.49, 8.62, 5.47], "O29": [9.65, 4.18, 3.6], "O30": [7.12, 8.1, 10.35], "O31": [9.66, -0.06, 11.46], "O32": [7.05, 7.4, 1.82], "O34": [6.51, 11.28, 4.93], "O35": [1.44, 6.07, 1.53], "O36": [5.96, 2.12, 1.17], "O37": [2.9, 9.74, 0.58], "O38": [0.48, 5.6, 11.01], "O39": [10.67, 11.52, 8.57], "O40": [3.89, 2.36, 2.81], "O41": [3.89, 9.88, 7.27], "O42": [5.21, 0.2, 3.0], "O43": [11.1, 10.83, 1.11], "O44": [11.12, 9.03, 2.94], "O45": [3.16, 0.57, 9.24], "O46": [2.86, 5.28, 7.97], "O47": [2.89, 2.74, 7.8], "O49": [8.19, 0.71, 6.48], "O50": [5.33, 6.13, 10.68], "O51": [5.06, 8.83, -0.34], "O52": [1.76, 9.99, 5.65], "O54": [6.43, 2.5, 3.64], "O55": [4.11, 10.42, 4.56], "O56": [2.53, 7.79, 7.73], "O58": [8.47, 7.31, 8.29], "O59": [2.18, 7.19, 3.82], "O60": [1.8, 6.22, 5.79], "O62": [9.56, 10.78, 4.2], "O63": [0.07, 2.97, 11.19], "O64": [4.75, 4.01, 9.2], "O65": [2.75, 4.66, 3.17], "O66": [5.85, 6.96, 4.13], "O67": [11.72, 5.71, 3.44], "O68": [1.86, 3.1, 1.25], "O69": [5.56, 4.55, 5.07], "O70": [2.82, 0.48, 6.62], "O71": [6.23, 3.78, 11.34], "Si75": [2.46, 10.21, 11.23], "Si76": [1.28, 6.91, 0.17], "Si77": [10.89, 9.25, 1.33], "Si78": [2.42, 1.22, 7.99], "Si79": [3.8, 8.39, 0.56], "Si80": [5.56, 7.7, 10.41], "Si82": [9.94, 9.21, 4.1], "Si83": [8.04, 8.61, 9.12], "Si85": [3.49, 8.88, 8.48], "Si86": [5.73, 6.1, 5.49], "Si90": [0.65, 4.16, 10.26], "Si91": [2.96, 6.44, 6.91], "Si95": [3.22, 10.55, 5.91], "Si96": [6.58, 0.71, 6.45], "Si97": [4.06, 0.48, 10.56], "Si98": [0.34, 2.96, 0.75], "Si102": [1.64, 5.81, 3.1], "Si103": [3.2, 3.96, 8.78], "Si104": [3.18, 3.58, 2.04], "Si105": [5.38, 1.76, 2.65], "Si107": [11.15, 0.25, 0.35], "Tl108": [0.94, 8.15, 5.49]}}, {"charge": "−1", "unpaired_electrons": 0, "lowest_of_the_charges_tried_at_fermi_levels": "above 2.06 eV and below 6.82 eV", "formation_energy_in_r2scan_ev": 11.23, "correction_included_in_hse06_ev": 0.27, "bonds_of_the_added_Tl": "O at 2.09, O at 2.10, O at 2.10, O at 2.12 Å", "unpaired_electrons_tried_in_either_method": [0], "starts": {"HSE06": 1, "r²SCAN": 9}, "largest_force_ev_per_angstrom": 0.035, "relaxed_positions_of_atoms_that_moved_over_0.15_angstrom": {"O1": [11.22, 1.82, 0.48], "O3": [8.61, 4.48, 7.75], "O4": [9.47, 1.86, 4.43], "O6": [7.93, -0.14, 9.55], "O7": [6.08, 9.36, 3.26], "O8": [4.97, 7.88, 9.32], "O9": [9.42, 8.85, 1.08], "O11": [6.65, 4.99, 9.13], "O12": [0.38, 8.31, 0.51], "O13": [5.94, 2.17, 6.32], "O14": [11.07, 4.76, 8.55], "O15": [6.71, 6.08, 6.66], "O16": [9.57, 6.42, 1.98], "O17": [10.11, 2.34, 8.21], "O18": [7.75, 3.67, 5.26], "O19": [4.21, 6.79, 6.12], "O22": [7.15, 9.36, 8.16], "O24": [8.82, 8.42, 3.6], "O25": [0.94, 1.12, 8.34], "O26": [10.71, 4.16, 1.35], "O27": [1.86, 4.04, 9.7], "O28": [10.7, 8.75, 5.45], "O29": [9.47, 4.37, 3.58], "O31": [9.84, -0.46, 11.23], "O33": [9.48, 9.21, 9.27], "O35": [1.11, 5.91, 1.28], "O36": [5.81, 1.91, 1.3], "O38": [0.43, 5.91, 10.79], "O40": [3.55, 2.21, 2.66], "O41": [3.99, 9.6, 7.56], "O42": [4.88, 0.07, 3.14], "O43": [11.18, 10.98, 1.1], "O44": [11.2, 9.19, 2.91], "O46": [3.44, 4.95, 7.72], "O47": [3.25, 2.46, 8.19], "O49": [8.24, 0.78, 6.49], "O50": [5.73, 6.14, 11.2], "O52": [1.89, 9.68, 5.95], "O53": [10.32, 3.8, 6.04], "O54": [5.97, 2.43, 3.76], "O55": [4.26, 10.18, 4.88], "O56": [2.68, 7.43, 8.2], "O57": [4.77, 1.68, 10.9], "O58": [8.34, 6.97, 8.45], "O59": [2.02, 7.22, 3.44], "O60": [1.61, 6.1, 6.21], "O61": [5.7, 10.89, 9.79], "O62": [9.6, 10.87, 4.2], "O63": [-0.19, 3.31, 11.09], "O64": [4.37, 4.17, 9.98], "O65": [2.69, 4.67, 2.88], "O66": [5.95, 6.86, 4.18], "O68": [1.66, 3.07, 1.03], "O69": [5.27, 4.52, 5.19], "O70": [2.96, 0.23, 6.89], "O71": [6.31, 3.62, 11.55], "O72": [4.16, 3.86, 0.77], "Si73": [10.07, 3.86, 7.65], "Si74": [9.66, 10.83, 9.36], "Si77": [10.95, 9.39, 1.32], "Si78": [2.54, 1.03, 8.21], "Si81": [9.47, 0.58, 5.43], "Si82": [10.07, 9.32, 4.12], "Si83": [8.09, 8.4, 9.1], "Si84": [7.55, 5.64, 7.97], "Si86": [5.53, 6.09, 5.54], "Si87": [6.82, 10.87, 8.63], "Si89": [5.8, 4.72, 10.45], "Si90": [0.37, 4.44, 10.08], "Si97": [4.21, 0.21, 10.63], "Si98": [0.12, 3.07, 0.56], "Si99": [9.28, 3.42, 4.84], "Si101": [5.37, 2.98, 0.15], "Si102": [1.55, 5.83, 2.86], "Si103": [3.23, 3.9, 8.89], "Si104": [2.99, 3.48, 1.84], "Si105": [5.05, 1.62, 2.72], "Si106": [6.21, 3.22, 5.13], "Tl108": [1.1, 7.89, 5.23]}}, {"charge": "−2", "unpaired_electrons": 1, "carriers": "on or beside the defect", "lowest_of_the_charges_tried_at_fermi_levels": "above 6.82 eV", "formation_energy_in_r2scan_ev": 16.98, "correction_included_in_hse06_ev": 1.33, "bonds_of_the_added_Tl": "O at 2.25, O at 2.30, O at 2.32, O at 2.38 Å", "atoms_with_most_spin": [{"atom": "Tl108", "spin": 0.4}, {"atom": "O60", "spin": 0.17, "from_the_added_atom_angstrom": 2.3, "bonds": "Si at 1.56, Tl at 2.32 Å"}, {"atom": "O28", "spin": 0.15, "from_the_added_atom_angstrom": 2.3, "bonds": "Si at 1.56, Tl at 2.30 Å"}, {"atom": "O59", "spin": 0.1, "from_the_added_atom_angstrom": 2.4, "bonds": "Si at 1.55, Tl at 2.38 Å"}], "unpaired_electrons_tried_in_either_method": [1], "starts": {"HSE06": 1, "r²SCAN": 11}, "largest_force_ev_per_angstrom": 0.033, "relaxed_positions_of_atoms_that_moved_over_0.15_angstrom": {"O1": [11.15, 1.82, 0.36], "O2": [6.33, 11.8, 7.45], "O3": [8.55, 4.4, 7.79], "O4": [9.48, 1.94, 4.41], "O6": [7.97, -0.2, 9.56], "O7": [6.09, 9.35, 3.3], "O8": [4.97, 7.88, 9.31], "O9": [9.44, 8.89, 1.08], "O10": [10.8, 0.64, 6.24], "O11": [6.59, 4.93, 9.14], "O12": [0.4, 8.31, 0.59], "O13": [5.93, 2.2, 6.34], "O14": [10.98, 4.79, 8.59], "O15": [6.67, 6.02, 6.66], "O16": [9.61, 6.45, 1.95], "O17": [10.17, 2.33, 8.19], "O18": [7.72, 3.7, 5.24], "O19": [4.2, 6.8, 6.08], "O21": [3.82, 11.28, 11.53], "O22": [7.15, 9.34, 8.13], "O23": [1.23, 10.83, 11.37], "O24": [8.8, 8.45, 3.59], "O25": [0.97, 1.08, 8.27], "O26": [10.65, 4.14, 1.32], "O27": [1.85, 4.2, 9.61], "O28": [10.46, 8.98, 5.59], "O29": [9.44, 4.44, 3.58], "O30": [7.29, 8.2, 10.48], "O31": [9.91, -0.59, 11.19], "O32": [7.18, 7.48, 1.87], "O33": [9.5, 9.14, 9.2], "O34": [6.53, 11.38, 4.89], "O35": [1.11, 5.84, 1.24], "O36": [5.81, 1.9, 1.33], "O38": [0.4, 5.98, 10.8], "O39": [10.76, 11.4, 8.29], "O40": [3.54, 2.18, 2.7], "O41": [4.04, 9.63, 7.56], "O42": [4.88, 0.04, 3.15], "O43": [11.21, 11.01, 1.1], "O44": [11.16, 9.26, 2.97], "O45": [3.09, 0.33, 9.53], "O46": [3.7, 5.04, 7.84], "O47": [3.22, 2.54, 8.19], "O49": [8.22, 0.84, 6.44], "O50": [5.74, 6.14, 11.2], "O52": [1.84, 9.81, 6.08], "O53": [10.28, 3.86, 6.05], "O54": [5.97, 2.39, 3.78], "O55": [4.22, 10.17, 4.88], "O56": [2.69, 7.44, 8.16], "O57": [4.89, 1.64, 10.89], "O58": [8.29, 6.9, 8.45], "O59": [2.02, 7.23, 3.36], "O60": [1.66, 5.82, 6.33], "O61": [5.72, 10.84, 9.77], "O62": [9.51, 10.98, 4.08], "O63": [-0.12, 3.35, 11.09], "O64": [4.33, 4.12, 10.11], "O65": [2.7, 4.65, 2.87], "O66": [5.99, 6.84, 4.16], "O68": [1.61, 2.99, 1.1], "O69": [5.24, 4.51, 5.15], "O70": [3.1, 0.29, 6.9], "O71": [6.3, 3.63, 11.63], "O72": [4.1, 3.77, 0.76], "Si73": [10.05, 3.86, 7.66], "Si74": [9.7, 10.76, 9.31], "Si77": [10.97, 9.43, 1.38], "Si78": [2.58, 1.07, 8.19], "Si81": [9.44, 0.63, 5.37], "Si82": [10.0, 9.41, 4.17], "Si83": [8.08, 8.37, 9.05], "Si84": [7.49, 5.58, 7.98], "Si86": [5.52, 6.07, 5.52], "Si87": [6.84, 10.85, 8.62], "Si88": [8.75, 7.81, 2.11], "Si89": [5.77, 4.7, 10.5], "Si90": [0.36, 4.52, 10.07], "Si92": [5.44, 10.65, 3.97], "Si93": [11.01, 0.99, 7.8], "Si95": [3.3, 10.31, 6.23], "Si97": [4.26, 0.2, 10.61], "Si98": [0.1, 3.07, 0.55], "Si99": [9.26, 3.49, 4.83], "Si101": [5.38, 2.95, 0.17], "Si102": [1.57, 5.84, 2.84], "Si103": [3.26, 3.97, 8.91], "Si104": [2.96, 3.43, 1.86], "Si105": [5.05, 1.59, 2.74], "Si106": [6.19, 3.23, 5.12], "Tl108": [0.98, 7.84, 5.41]}}], "notes_on_the_results": {"warnings": ["HSE06 often shares a hole between two O in silica, as at five of our six sites of Al there, where spin resonance finds it on one."]}}